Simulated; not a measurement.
{"formula": "FePt2", "space_group": "Cmcm", "property": "magnetic moments under pressure", "method": {"name": "r²SCAN, from cells of slightly less and more volume with the shape and atoms relaxed, at 0 K", "program": "dft", "known_error": "In our tests of r²SCAN on three strongly magnetic metals, the net moment's fall with pressure was within 12% of the measured one in two of them, but three times too small in YFe₂, and in 29 crystals whose d ln m/d ln V was 1 or more, another meta-GGA found no magnetic order in half, and typically differed by a factor of two in the rest."}, "notes": ["The values leave out spin–orbit coupling.", "The remaining notes are on the crystal's structure and ground state.", "r²SCAN puts the magnetic metals Cr, Fe and Co too low in energy beside many of their compounds, so one that has been made can seem unstable, most of all where that element is among its competing phases.", "r²SCAN can give a metal moments that are too large, or that the real one lacks, and can choose the wrong order."], "caution": "The crystal's structure or ground state is in some doubt; see the notes after the results.", "structure": {"cell": {"a": 2.773, "b": 13.908, "c": 4.516}, "sites": [["Fe", "4c", 0, 0.1047, 0.25], ["Pt", "4c", 0, 0.442, 0.25], ["Pt", "4c", 0, 0.7645, 0.25]], "relaxed_in": "r²SCAN", "starting_structure": "a calculated one from the Alexandria database"}, "values": {"log_moment_slope_with_log_volume": 0.37, "hydrostatic_bulk_modulus_GPa": 221}, "ground_state": {"method": "r²SCAN", "program": "dft", "energy_above_hull_meV_per_atom": 36, "magnetic_order": "ferromagnetic"}, "notes_on_the_results": {"notes": ["With 2% less and more volume (steps of 0.02 in ln V), and the shape and atoms relaxed, in the same magnetic order, the pressure changes by +4.65 and −4.17 GPa, which is a bulk modulus of 221 GPa. Each 1% of volume changes a by 0.35%, b by 0.30% and c by 0.35%.", "The integral of the spin density's size, which is 1.47 μB per atom, changes by −0.78% when squeezed and by +0.72% when stretched, so d ln m/d ln V is 0.37. The net moment changes by −0.035 and +0.034 μB per formula unit.", "The remaining notes are on the crystal's structure and ground state.", "Another structure of this formula, one from Alexandria in space group I4/mmm, lies 32 meV per atom below the crystal."]}, "run_times": {"this_property": ["r²SCAN relaxation in a fixed cell, 8 runs (6 atoms, 1,080 k-points, spin-polarised): from 17 s (3 steps) to 28 s (4 steps) on 16 vCPUs (AMD EPYC), summing to 2.8 min."]}}